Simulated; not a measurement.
{"formula": "In2Ti6Si2O(PO4)12", "space_group": "R-3", "property": "refractive index and optical absorption", "method": {"name": "r²SCAN by independent particles, moved to HSE06's gap, without excitons, local fields, phonons or spin–orbit coupling", "program": "dft", "known_error": "In our tests on 54 crystals with direct gaps over 1.2 eV, it missed the refractive index measured below the gap by 3% on average, while Abbe numbers were about a quarter too high, and absorption near the edge was often only half the measured."}, "notes": ["The onsets share the error of HSE06's gap. In our tests on 35 oxides of early transition metals to which it gave over 4 eV, HSE06's gap was always wider than the measured one, mostly an edge of absorption, by 1.0 eV on average.", "The remaining notes are on the crystal's structure and ground state.", "In a wide-gap oxide of Ti, V, Nb, Ta, Mo or W, the gap in r²SCAN is typically 0 to 15% below the measured edge of absorption, by our tests."], "structure": {"cell": {"a": 8.499, "c": 44.765}, "sites": [["In", "6c", 0, 0, 0.3271], ["Ti", "6c", 0, 0, 0.1563], ["Ti", "6c", 0, 0, 0.2563], ["Ti", "6c", 0, 0, 0.4305], ["Si", "6c", 0, 0, 0.0357], ["P", "18f", 0.0013, 0.2859, 0.7928], ["P", "18f", 0.0008, 0.295, 0.6226], ["O", "3a", 0, 0, 0], ["O", "18f", 0.0005, 0.187, 0.4531], ["O", "18f", 0.0038, 0.1881, 0.5962], ["O", "18f", 0.0167, 0.184, 0.951], ["O", "18f", 0.0316, 0.2016, 0.7637], ["O", "18f", 0.0387, 0.1909, 0.2903], ["O", "18f", 0.0399, 0.2371, 0.6524], ["O", "18f", 0.0578, 0.8479, 0.8675], ["O", "18f", 0.061, 0.8531, 0.1823]], "relaxed_in": "r²SCAN", "starting_structure": "a calculated one from the Materials Project"}, "values": {"refractive_index_at_long_wavelengths": 1.74, "electronic_permittivity": 3.03, "refractive_index_at_589_nm": 1.78, "refractive_index_at_589_nm_by_polarisation": {"across c": 1.78, "along c": 1.77}, "birefringence_at_long_wavelengths": 0.011, "birefringence_at_589_nm": 0.015, "abbe_number": 28, "onset_of_direct_absorption_at_1_per_μm_eV": 4.5, "onset_above_band_gap_eV": 0.01, "onset_of_direct_absorption_at_10_per_μm_eV": 4.89, "direct_absorption_at_589_nm_per_μm": 0, "efficiency_of_an_ideal_solar_cell_0.5_μm_thick_by_direct_absorption_percent": 0.0}, "ground_state": {"method": "r²SCAN", "program": "dft", "energy_above_hull_meV_per_atom": 0, "magnetic_order": "none"}, "notes_on_the_results": {"notes": ["Every transition is moved up by 1.30 eV, which makes the least direct gap 4.50 eV, as in HSE06. That is also its band gap, to within 0.02 eV.", "The transition across r²SCAN's least direct gap, at Γ, is weak: its Kane energy 2|p|²/m is 0.02 eV, as a mean over polarisations (0.00 across c and 0.05 along c). The first transition at that point whose mean Kane energy is 1 eV or more lies 0.88 eV higher.", "The polarisations' onsets lie close together: their spread, from where one reaches 1 per μm to where all do, is 0.04 eV.", "Up to 12 eV, the mean ε₂, smoothed by 0.1 eV, has peaks of 3.5 at 5.5 eV and 1.4 at 9.1 eV."]}, "run_times": {"this_property": ["HSE06 single point with band energies (71 atoms, 16 k-points, bands at 5 k-points): 1.8 min on 32 vCPUs (Intel Xeon).", "r²SCAN single point with independent-particle optics (71 atoms, 25 k-points, 463 bands, k·p interpolation between the k-points): 47 s on 16 vCPUs (Intel Xeon).", "r²SCAN single point with independent-particle optics (71 atoms, 25 k-points, 1 k-point for the optics, 138 empty bands): 30 s on 16 vCPUs (AMD EPYC).", "Together these used 79 vCPU-minutes."]}}